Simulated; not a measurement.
{"formula": "MgSiO3", "space_group": "Pnma", "property": "point defect", "of": {"defect": "O vacancy", "site": ["O", "8d", 0.2015, 0.5534, 0.6965]}, "method": {"name": "HSE06 supercell at one k-point, with the atoms held where r²SCAN left them after a search in PBEsol, and corrected for its size", "program": "VASP 6.6.1, with our DFT code for the band gap and the permittivities, and pydefect 0.10.1 for the correction", "known_error": "Seven anion vacancies' levels were 0.5 eV from measured ones on average."}, "notes": ["Charges from +2 to −2 were calculated, in a supercell of 80 atoms whose images lie 9.5 Å apart. There, at one mean-value k-point, away from Γ, VASP relaxed twelve defect structures with PBEsol, and then, with r²SCAN, the best at each charge that the defect held. A relaxation stops, often at its first step in the second functional, once it is predicted to gain under 4 meV more in the first or 8 meV in the second, and that gain is counted. One that runs out of steps may have up to 50 meV left. The size correction (after Kumagai and Oba) uses a static permittivity of 13 to 24 by axis. Of two sites it is on the one that is lowest at a charge of +2, by 0.10 eV in PBEsol. Its other charges were started only there, and on another site its levels may differ.", "The remaining notes are on the crystal's structure and ground state.", "The measured crystal that matches it was made under high pressure, and may be only metastable at normal pressure.", "A real form can lie above another if it is made at high pressure or temperature. DFT can also misrank two forms, as r²SCAN puts rutile above anatase, and hcp Co above bcc.", "The gap in r²SCAN is typically 20 to 30% too narrow, by our tests."], "caution": "Some of these results are doubtful; see the notes after them.", "values": {"host_band_gap_eV": 7.93, "stable_charges": [2, 1, 0, -1, -2], "transition_levels": [{"charges": "+2/+1", "above_valence_band_eV": 4.06, "below_conduction_band_eV": 3.87}, {"charges": "+1/0", "above_valence_band_eV": 4.21, "below_conduction_band_eV": 3.73}, {"charges": "0/-1", "above_valence_band_eV": 6.73, "below_conduction_band_eV": 1.2}, {"charges": "-1/-2", "above_valence_band_eV": 6.93, "below_conduction_band_eV": 1.0}]}, "structure": {"cell": {"a": 4.933, "b": 6.899, "c": 4.774}, "sites": [["Mg", "4c", 0.0576, 0.25, 0.4849], ["Si", "4a", 0, 0, 0], ["O", "4c", 0.466, 0.25, 0.6034], ["O", "8d", 0.2015, 0.5534, 0.6965]], "relaxed_in": "r²SCAN", "starting_structure": "a measured one from the Crystallography Open Database"}, "ground_state": {"method": "r²SCAN", "program": "our DFT code", "energy_above_hull_meV_per_atom": 201, "magnetic_order": "none"}, "notes_on_the_results": {"notes": ["VASP then ran HSE06 on five of the defect's structures and on the perfect cell, with the atoms held. Those are the states that were stable in r²SCAN or might become so, and the hybrid hasn't tested any other charge. The valence-band top is the perfect cell's highest level, moved by r²SCAN's step from its k-point to the true top, and the gap of 7.9 eV is HSE06's by our DFT code.", "As the Fermi level rises through the gap, the defect's charge goes from +2 to +1, then 0, then −1, then −2. (+2/+1) lies 4.06 eV above the valence-band top and 3.87 eV below the conduction-band bottom. (+1/0) lies 4.21 eV above the valence-band top and 3.73 eV below the conduction-band bottom. (0/−1) lies 6.73 eV above the valence-band top and 1.20 eV below the conduction-band bottom. (−1/−2) lies 6.93 eV above the valence-band top and 1.00 eV below the conduction-band bottom.", "Counting from the valence-band top, the study from r²SCAN's energies, in the same gap, has (+2/+1) at 4.04 eV; (+1/0) at 4.31 eV; (0/−1) at 6.77 eV; (−1/−2) at 7.16 eV.", "At a charge of +2, its 2 nearest Si (at first 1.79 Å away) move about 0.3 Å outwards, and its nearest Mg (at first 2.06 Å away) moves about 0.15 Å outwards. At a charge of +1, with one unpaired electron and 65% of the atoms' spin on two Si and five O, its 2 nearest Si (at first 1.79 Å away) move about 0.15 Å outwards, and its nearest Mg (at first 2.06 Å away) moves about 0.05 Å outwards. At a charge of 0, its 2 nearest Si (at first 1.79 Å away) move about 0.05 Å inwards, and its nearest Mg (at first 2.06 Å away) moves about 0.1 Å inwards. At a charge of −1, with one unpaired electron and 56% of the atoms' spin on two Si, its 2 nearest Si (at first 1.79 Å away) move about 0.05 Å inwards, and its nearest Mg (at first 2.06 Å away) moves about 0.25 Å inwards. At a charge of −2, its 2 nearest Si (at first 1.79 Å away) move about 0.05 Å inwards, and its nearest Mg (at first 2.06 Å away) moves about 0.4 Å inwards.", "The charges +1 and −1 are stable by 0.10 eV at most, which is within this method's error, so they may not all be stable. HSE06 often makes so wide a gap too narrow, by a few tenths of an eV or, in the widest, by over 2 eV, so levels may lie further from one edge or both than is given, and one just inside the true gap may be missed.", "The remaining notes are on the crystal's structure and ground state.", "The crystal lies 201 meV per atom above another structure of this formula, a measured one (COD 1548551) in space group P2_1/c."]}, "run_times": {"this_property": ["Our DFT code, r²SCAN single point (20 atoms, 72 k-points): 11 s on 4 vCPUs (Intel Xeon).", "Our DFT code, HSE06 single point with band energies (20 atoms, 32 k-points, bands at 1 k-point): 34 s on 16 vCPUs (Intel Xeon).", "Our DFT code, r²SCAN single point with band energies (20 atoms, 108 k-points, bands at 4 k-points): 12 s on 4 vCPUs (Intel Xeon).", "Our DFT code, r²SCAN DFPT Γ-point phonons, permittivity and Born charges with their ground state (20 atoms, 72 k-points, further k-points of its own for the field's response): 28 s on 16 vCPUs (AMD EPYC).", "pydefect, finite-size charge corrections, 18 runs: 2 to 3 s each on 4 vCPUs, summing to 40 s.", "Its runs, timed or not, include those on the perfect crystal, and the semilocal search for the defect's structures."]}}